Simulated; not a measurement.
{"formula": "Cu2AuGa2", "space_group": "C2/m", "property": "Mössbauer parameters", "of": {"nucleus": "197Au"}, "method": {"name": "r²SCAN", "program": "dft", "known_error": "Those of linear gold(I) were 11 to 38% too small, and those of square-planar gold(III) up to 1.9 mm/s off, most of all where the measured one is near zero."}, "notes": ["Spin–orbit coupling is left out, which can move the gradients at and beside Au. In our tests it moved some heavy elements' by next to nothing, and Bi's in Bi₂Se₃ by over half.", "Where the asymmetry is near 1, the signs and Vzz's axis say little."], "values": {"sites": {"Au": {"isomer_shift_mm_per_s": null, "quadrupole_splitting_mm_per_s": 0.94, "Vzz_1e21_V_per_m2": 7.83, "asymmetry": 0.92, "Vzz_axis": "along b"}}}, "structure": {"cell": {"a": 11.87, "b": 4.062, "c": 7.362, "beta": 121.84}, "sites": [["Cu", "4i", 0.065, 0, 0.3726], ["Cu", "4i", 0.1176, 0, 0.0788], ["Au", "4i", 0.1973, 0, 0.8059], ["Ga", "4i", 0.3093, 0, 0.4422], ["Ga", "4i", 0.4625, 0, 0.1544]], "relaxed_in": "r²SCAN", "starting_structure": "a calculated one from the Alexandria database"}, "ground_state": {"method": "r²SCAN", "program": "dft", "energy_above_hull_meV_per_atom": 98, "magnetic_order": "none"}, "notes_on_the_results": {"notes": ["The parameters are for atoms at rest. Velocities are for the γ ray of 77.3 keV. The splitting has the sign of eQVzz, for the ground level's tabulated quadrupole moment Q of +547 mb (Stone, IAEA, INDC(NDS)-0833, 2021).", "At Au the isomer shift comes out as +2.19 mm/s.", "By Löwdin's projections in the DFT code, Au's d orbitals hold 9.65 electrons, and dxy + dx²−y² − (dxz + dyz)/2 − dz² is +0.02, with z along the axis of Vzz. These counts move charge from anions to cations, so they compare only between sites with like neighbours, and to about 0.03 electron. A positive imbalance makes Vzz more positive, but uneven p orbitals, which aren't counted, often outweigh it.", "The isomer shift is against a source in Pt, from the density at the nucleus by a straight line that is fitted to the measured shifts of 12 sites. It misses those by nearly a fifth of their range, so the shift isn't given as a value."]}, "run_times": {"this_property": ["r²SCAN single point with electric field gradients (10 atoms, 2,673 k-points): 52 s on 16 vCPUs (Intel Xeon).", "r²SCAN single point with electric field gradients on a coarser k-mesh as a check (10 atoms, 1,323 k-points): 14 s on 16 vCPUs (Intel Xeon).", "r²SCAN single point (10 atoms, 576 k-points): 13 s on 16 vCPUs (AMD EPYC).", "Together these used 21 vCPU-minutes."]}}